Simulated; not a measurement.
{"series": "on α-cristobalite SiO₂(101) with 4.9 single silanols per nm²: first MCl₄ binds at O–H and loses Cl as HCl; and in this step the grafted group loses Cl as HCl to another O–H", "what_changes": "the central atom M", "about": "These values are gathered from the members' own records, and the series may have further members that aren't given here. A pair of members is compared in the methods that have both. The methods disagree on it if two put it in opposite orders, each by more than any stated margin, and it's otherwise too close to tell if one is within that margin. Signs are counted likewise. A percentage is null where the mean size is within the margin. Agreement between methods doesn't show that they're right.", "quantities": [{"quantity": "the barrier from the lowest earlier minimum on the surface to the saddle, in eV", "methods_and_checks": [{"for": ["Hf"], "about": "Plane-wave PAW DFT on slabs in the DFT code, with no zero-point terms. A learned potential proposed the structures, r²SCAN+rVV10 converged them, and any other method is a single point on those. This sort of step missed our check against measurements. Against 4 measured apparent activation energies, of silanes with silica's OH and of water with Al–CH₃, with zero-point terms added, r²SCAN+rVV10 was off by 0.27 eV on average (31% of their mean size), and too low in 2. On the same structures the error was 0.26 eV (30%) in HSE06-D3(BJ), 0.28 eV (33%) in rev-vdW-DF2, 0.48 eV (56%) in RPBE. Of 5 differences over 0.3 eV between those cases, r²SCAN+rVV10 had the right sign in 3, and was off by 0.45 eV (55%) on average. One reference was measured in supercritical CO₂, and one is our slope through two measured rates. No barrier of a metal precursor, or on a nitride, was checked. As a rough test of energies, one molecule's ligand exchanges in r²SCAN+rVV10 released this share of a whole cycle's measured heat, which includes the film's condensation: 72% for Al₂O₃. RPBE has no dispersion term, so can put a state that dispersion binds, as it does a large adsorbed molecule, far too high. The methods' agreement is therefore also counted without it."}, {"for": ["Si", "Zr"], "about": "Plane-wave PAW DFT on slabs in the DFT code, with no zero-point terms. A learned potential proposed the structures, r²SCAN+rVV10 converged them, and any other method is a single point on those. This sort of step missed our check against measurements. Against 4 measured apparent activation energies, of silanes with silica's OH and of water with Al–CH₃, with zero-point terms added, r²SCAN+rVV10 was off by 0.27 eV on average (31% of their mean size), and too low in 2. On the same structures the error was 0.26 eV (30%) in HSE06-D3(BJ), 0.28 eV (33%) in rev-vdW-DF2, 0.48 eV (56%) in RPBE. Of 5 differences over 0.3 eV between those cases, r²SCAN+rVV10 had the right sign in 3, and was off by 0.45 eV (55%) on average. One reference was measured in supercritical CO₂, and one is our slope through two measured rates. No barrier of a metal precursor, or on a nitride, was checked. As a rough test of energies, one molecule's ligand exchanges in r²SCAN+rVV10 released this share of a whole cycle's measured heat, which includes the film's condensation: 72% for Al₂O₃. RPBE has no dispersion term, so can put a state that dispersion binds, as it does a large adsorbed molecule, far too high. The methods' agreement is therefore also counted without it. A value “on a cluster” is a hybrid's on the slab, corrected to the named method on a cluster that is cut from it, and so isn't independent of that hybrid's."}], "members": [{"member": "Hf", "r²SCAN+rVV10": 0.69, "HSE06-D3(BJ)": 0.71, "rev-vdW-DF2": 0.62, "RPBE": 0.62, "ωB97M-V": 0.81}, {"member": "Si", "r²SCAN+rVV10": 1.43, "CCSD(T) on a cluster": 1.57, "HSE06-D3(BJ)": 1.5, "rev-vdW-DF2": 1.37, "RPBE": 1.65, "ωB97M-V": 1.52}, {"member": "Zr", "r²SCAN+rVV10": 0.68, "CCSD(T) on a cluster": 0.76, "HSE06-D3(BJ)": 0.7, "rev-vdW-DF2": 0.62, "RPBE": 0.61, "ωB97M-V": 0.79}], "agreement": {"margin": 0.03, "all methods but RPBE and CCSD(T) on a cluster": {"on_each_member's_sign": {"agree": 3, "disagree": 0}, "on_each_pair's_order": {"agree": 2, "disagree": 0, "too_close_to_tell": 1}}, "all methods": {"on_each_member's_sign": {"agree": 3, "disagree": 0}, "on_each_pair's_order": {"agree": 2, "disagree": 0, "too_close_to_tell": 1}}, "HSE06-D3(BJ) against r²SCAN+rVV10": {"on_each_member's_sign": {"agree": 3, "disagree": 0}, "on_each_pair's_order": {"agree": 2, "disagree": 0, "too_close_to_tell": 1}, "mean_difference": 0.0367, "mean_absolute_difference_as_percent_of_the_mean_size": 3.9, "mean_absolute_difference_in_changes_between_members_as_percent_of_their_mean_size": 6.7}, "rev-vdW-DF2 against r²SCAN+rVV10": {"on_each_member's_sign": {"agree": 3, "disagree": 0}, "on_each_pair's_order": {"agree": 2, "disagree": 0, "too_close_to_tell": 1}, "mean_difference": -0.0633, "mean_absolute_difference_as_percent_of_the_mean_size": 6.8, "mean_absolute_difference_in_changes_between_members_as_percent_of_their_mean_size": 1.3}, "ωB97M-V against r²SCAN+rVV10": {"on_each_member's_sign": {"agree": 3, "disagree": 0}, "on_each_pair's_order": {"agree": 2, "disagree": 0, "too_close_to_tell": 1}, "mean_difference": 0.107, "mean_absolute_difference_as_percent_of_the_mean_size": 11.4, "mean_absolute_difference_in_changes_between_members_as_percent_of_their_mean_size": 4.0}, "RPBE against r²SCAN+rVV10": {"on_each_member's_sign": {"agree": 3, "disagree": 0}, "on_each_pair's_order": {"agree": 2, "disagree": 0, "too_close_to_tell": 1}, "mean_difference": 0.0267, "mean_absolute_difference_as_percent_of_the_mean_size": 12.9, "mean_absolute_difference_in_changes_between_members_as_percent_of_their_mean_size": 38.7}, "CCSD(T) on a cluster against r²SCAN+rVV10": {"on_each_member's_sign": {"agree": 2, "disagree": 0}, "on_each_pair's_order": {"agree": 1, "disagree": 0}, "mean_difference": 0.11, "mean_absolute_difference_as_percent_of_the_mean_size": 10.4, "mean_absolute_difference_in_changes_between_members_as_percent_of_their_mean_size": 8.0}}}, {"quantity": "the largest rise on the whole way from the reactants to the products, any desorption included, in eV", "methods_and_checks": [{"for": ["Hf"], "about": "Plane-wave PAW DFT on slabs in the DFT code, with no zero-point terms. A learned potential proposed the structures, r²SCAN+rVV10 converged them, and any other method is a single point on those. This sort of step missed our check against measurements. Against 4 measured apparent activation energies, of silanes with silica's OH and of water with Al–CH₃, with zero-point terms added, r²SCAN+rVV10 was off by 0.27 eV on average (31% of their mean size), and too low in 2. On the same structures the error was 0.26 eV (30%) in HSE06-D3(BJ), 0.28 eV (33%) in rev-vdW-DF2, 0.48 eV (56%) in RPBE. Of 5 differences over 0.3 eV between those cases, r²SCAN+rVV10 had the right sign in 3, and was off by 0.45 eV (55%) on average. One reference was measured in supercritical CO₂, and one is our slope through two measured rates. No barrier of a metal precursor, or on a nitride, was checked. As a rough test of energies, one molecule's ligand exchanges in r²SCAN+rVV10 released this share of a whole cycle's measured heat, which includes the film's condensation: 72% for Al₂O₃. RPBE has no dispersion term, so can put a state that dispersion binds, as it does a large adsorbed molecule, far too high. The methods' agreement is therefore also counted without it."}, {"for": ["Si", "Zr"], "about": "Plane-wave PAW DFT on slabs in the DFT code, with no zero-point terms. A learned potential proposed the structures, r²SCAN+rVV10 converged them, and any other method is a single point on those. This sort of step missed our check against measurements. Against 4 measured apparent activation energies, of silanes with silica's OH and of water with Al–CH₃, with zero-point terms added, r²SCAN+rVV10 was off by 0.27 eV on average (31% of their mean size), and too low in 2. On the same structures the error was 0.26 eV (30%) in HSE06-D3(BJ), 0.28 eV (33%) in rev-vdW-DF2, 0.48 eV (56%) in RPBE. Of 5 differences over 0.3 eV between those cases, r²SCAN+rVV10 had the right sign in 3, and was off by 0.45 eV (55%) on average. One reference was measured in supercritical CO₂, and one is our slope through two measured rates. No barrier of a metal precursor, or on a nitride, was checked. As a rough test of energies, one molecule's ligand exchanges in r²SCAN+rVV10 released this share of a whole cycle's measured heat, which includes the film's condensation: 72% for Al₂O₃. RPBE has no dispersion term, so can put a state that dispersion binds, as it does a large adsorbed molecule, far too high. The methods' agreement is therefore also counted without it. A value “on a cluster” is a hybrid's on the slab, corrected to the named method on a cluster that is cut from it, and so isn't independent of that hybrid's."}], "members": [{"member": "Hf", "r²SCAN+rVV10": 0.78, "HSE06-D3(BJ)": 0.74, "rev-vdW-DF2": 0.63, "RPBE": 0.62, "ωB97M-V": 0.81}, {"member": "Si", "r²SCAN+rVV10": 1.43, "CCSD(T) on a cluster": 1.57, "HSE06-D3(BJ)": 1.5, "rev-vdW-DF2": 1.37, "RPBE": 1.65, "ωB97M-V": 1.52}, {"member": "Zr", "r²SCAN+rVV10": 0.8, "CCSD(T) on a cluster": 0.76, "HSE06-D3(BJ)": 0.75, "rev-vdW-DF2": 0.65, "RPBE": 0.61, "ωB97M-V": 0.79}], "agreement": {"margin": 0.03, "all methods but RPBE and CCSD(T) on a cluster": {"on_each_member's_sign": {"agree": 3, "disagree": 0}, "on_each_pair's_order": {"agree": 2, "disagree": 0, "too_close_to_tell": 1}}, "all methods": {"on_each_member's_sign": {"agree": 3, "disagree": 0}, "on_each_pair's_order": {"agree": 2, "disagree": 0, "too_close_to_tell": 1}}, "HSE06-D3(BJ) against r²SCAN+rVV10": {"on_each_member's_sign": {"agree": 3, "disagree": 0}, "on_each_pair's_order": {"agree": 2, "disagree": 0, "too_close_to_tell": 1}, "mean_difference": -0.00667, "mean_absolute_difference_as_percent_of_the_mean_size": 5.3, "mean_absolute_difference_in_changes_between_members_as_percent_of_their_mean_size": 18.5}, "rev-vdW-DF2 against r²SCAN+rVV10": {"on_each_member's_sign": {"agree": 3, "disagree": 0}, "on_each_pair's_order": {"agree": 2, "disagree": 0, "too_close_to_tell": 1}, "mean_difference": -0.12, "mean_absolute_difference_as_percent_of_the_mean_size": 12.0, "mean_absolute_difference_in_changes_between_members_as_percent_of_their_mean_size": 13.8}, "ωB97M-V against r²SCAN+rVV10": {"on_each_member's_sign": {"agree": 3, "disagree": 0}, "on_each_pair's_order": {"agree": 2, "disagree": 0, "too_close_to_tell": 1}, "mean_difference": 0.0367, "mean_absolute_difference_as_percent_of_the_mean_size": 4.3, "mean_absolute_difference_in_changes_between_members_as_percent_of_their_mean_size": 15.4}, "RPBE against r²SCAN+rVV10": {"on_each_member's_sign": {"agree": 3, "disagree": 0}, "on_each_pair's_order": {"agree": 2, "disagree": 0, "too_close_to_tell": 1}, "mean_difference": -0.0433, "mean_absolute_difference_as_percent_of_the_mean_size": 18.9, "mean_absolute_difference_in_changes_between_members_as_percent_of_their_mean_size": 63.1}, "CCSD(T) on a cluster against r²SCAN+rVV10": {"on_each_member's_sign": {"agree": 2, "disagree": 0}, "on_each_pair's_order": {"agree": 1, "disagree": 0}, "mean_difference": 0.05, "mean_absolute_difference_as_percent_of_the_mean_size": 8.1, "mean_absolute_difference_in_changes_between_members_as_percent_of_their_mean_size": 28.6}}}, {"quantity": "the reaction energy, in eV", "methods_and_checks": [{"for": ["Hf"], "about": "Plane-wave PAW DFT on slabs in the DFT code, with no zero-point terms. A learned potential proposed the structures, r²SCAN+rVV10 converged them, and any other method is a single point on those. This sort of step missed our check against measurements. Against 4 measured apparent activation energies, of silanes with silica's OH and of water with Al–CH₃, with zero-point terms added, r²SCAN+rVV10 was off by 0.27 eV on average (31% of their mean size), and too low in 2. On the same structures the error was 0.26 eV (30%) in HSE06-D3(BJ), 0.28 eV (33%) in rev-vdW-DF2, 0.48 eV (56%) in RPBE. Of 5 differences over 0.3 eV between those cases, r²SCAN+rVV10 had the right sign in 3, and was off by 0.45 eV (55%) on average. One reference was measured in supercritical CO₂, and one is our slope through two measured rates. No barrier of a metal precursor, or on a nitride, was checked. As a rough test of energies, one molecule's ligand exchanges in r²SCAN+rVV10 released this share of a whole cycle's measured heat, which includes the film's condensation: 72% for Al₂O₃. RPBE has no dispersion term, so can put a state that dispersion binds, as it does a large adsorbed molecule, far too high. The methods' agreement is therefore also counted without it."}, {"for": ["Si", "Zr"], "about": "Plane-wave PAW DFT on slabs in the DFT code, with no zero-point terms. A learned potential proposed the structures, r²SCAN+rVV10 converged them, and any other method is a single point on those. This sort of step missed our check against measurements. Against 4 measured apparent activation energies, of silanes with silica's OH and of water with Al–CH₃, with zero-point terms added, r²SCAN+rVV10 was off by 0.27 eV on average (31% of their mean size), and too low in 2. On the same structures the error was 0.26 eV (30%) in HSE06-D3(BJ), 0.28 eV (33%) in rev-vdW-DF2, 0.48 eV (56%) in RPBE. Of 5 differences over 0.3 eV between those cases, r²SCAN+rVV10 had the right sign in 3, and was off by 0.45 eV (55%) on average. One reference was measured in supercritical CO₂, and one is our slope through two measured rates. No barrier of a metal precursor, or on a nitride, was checked. As a rough test of energies, one molecule's ligand exchanges in r²SCAN+rVV10 released this share of a whole cycle's measured heat, which includes the film's condensation: 72% for Al₂O₃. RPBE has no dispersion term, so can put a state that dispersion binds, as it does a large adsorbed molecule, far too high. The methods' agreement is therefore also counted without it. A value “on a cluster” is a hybrid's on the slab, corrected to the named method on a cluster that is cut from it, and so isn't independent of that hybrid's."}], "members": [{"member": "Hf", "r²SCAN+rVV10": 0.78, "HSE06-D3(BJ)": 0.74, "rev-vdW-DF2": 0.63, "RPBE": 0.22, "ωB97M-V": 0.76}, {"member": "Si", "r²SCAN+rVV10": 0.29, "CCSD(T) on a cluster": 0.2, "HSE06-D3(BJ)": 0.33, "rev-vdW-DF2": 0.26, "RPBE": 0.11, "ωB97M-V": 0.26}, {"member": "Zr", "r²SCAN+rVV10": 0.8, "CCSD(T) on a cluster": 0.72, "HSE06-D3(BJ)": 0.75, "rev-vdW-DF2": 0.65, "RPBE": 0.24, "ωB97M-V": 0.76}], "agreement": {"margin": 0.03, "all methods but RPBE and CCSD(T) on a cluster": {"on_each_member's_sign": {"agree": 3, "disagree": 0}, "on_each_pair's_order": {"agree": 2, "disagree": 0, "too_close_to_tell": 1}}, "all methods": {"on_each_member's_sign": {"agree": 3, "disagree": 0}, "on_each_pair's_order": {"agree": 2, "disagree": 0, "too_close_to_tell": 1}}, "HSE06-D3(BJ) against r²SCAN+rVV10": {"on_each_member's_sign": {"agree": 3, "disagree": 0}, "on_each_pair's_order": {"agree": 2, "disagree": 0, "too_close_to_tell": 1}, "mean_difference": -0.0167, "mean_absolute_difference_as_percent_of_the_mean_size": 7.0, "mean_absolute_difference_in_changes_between_members_as_percent_of_their_mean_size": 17.6}, "rev-vdW-DF2 against r²SCAN+rVV10": {"on_each_member's_sign": {"agree": 3, "disagree": 0}, "on_each_pair's_order": {"agree": 2, "disagree": 0, "too_close_to_tell": 1}, "mean_difference": -0.11, "mean_absolute_difference_as_percent_of_the_mean_size": 17.6, "mean_absolute_difference_in_changes_between_members_as_percent_of_their_mean_size": 23.5}, "ωB97M-V against r²SCAN+rVV10": {"on_each_member's_sign": {"agree": 3, "disagree": 0}, "on_each_pair's_order": {"agree": 2, "disagree": 0, "too_close_to_tell": 1}, "mean_difference": -0.03, "mean_absolute_difference_as_percent_of_the_mean_size": 4.8, "mean_absolute_difference_in_changes_between_members_as_percent_of_their_mean_size": 3.9}, "RPBE against r²SCAN+rVV10": {"on_each_member's_sign": {"agree": 3, "disagree": 0}, "on_each_pair's_order": {"agree": 2, "disagree": 0, "too_close_to_tell": 1}, "mean_difference": -0.433, "mean_absolute_difference_as_percent_of_the_mean_size": 69.5, "mean_absolute_difference_in_changes_between_members_as_percent_of_their_mean_size": 74.5}, "CCSD(T) on a cluster against r²SCAN+rVV10": {"on_each_member's_sign": {"agree": 2, "disagree": 0}, "on_each_pair's_order": {"agree": 1, "disagree": 0}, "mean_difference": -0.085, "mean_absolute_difference_as_percent_of_the_mean_size": 15.6, "mean_absolute_difference_in_changes_between_members_as_percent_of_their_mean_size": 2.0}}}]}